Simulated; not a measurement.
{"formula": "CaMg11Pd", "space_group": "C2/m", "property": "optical response and colour of a metal", "method": {"name": "r²SCAN", "program": "dft", "known_error": "In our tests on 21 metals, its reflectance near 633 nm missed the measured one by 4 percentage points in the median, but by 19 to 28 in copper, TiN and AuAl₂, and in an earlier test by 38 in VN."}, "notes": ["The spectrum is that of independent particles, without local fields or spin–orbit coupling. The free electrons' damping isn't calculated, but taken as 0.1 eV. The transitions between bands are smeared by 0.1 eV, and their lifetimes, which would smooth peaks and dips, are left out.", "A reflectance is a flat surface's at normal incidence, and the colour is that of its mirror reflection in daylight. They and ε are means over polarisations. The film is free-standing and has that mean ε, and the sunlight is AM1.5G. The sphere is far smaller than the wavelength, and a value for a range is a mean over photon energy.", "The lowest plasmon is taken as the first energy at which ε₁ rises through zero with an ε₂ under 2, or under 5 if that zero is sharp. The strongest peak of energy loss can lie far higher. Over 8 eV ε₁ often grazes zero, so the plasmon can be many eV wide, and another zero could have counted. Its energy hasn't been tested against measurement."], "structure": {"cell": {"a": 5.725, "b": 14.419, "c": 7.665, "beta": 110.66}, "sites": [["Ca", "2a", 0, 0, 0], ["Mg", "2c", 0, 0, 0.5], ["Mg", "4e", 0.25, 0.25, 0], ["Mg", "8j", 0.0962, 0.396, 0.2229], ["Mg", "8j", 0.1889, 0.1696, 0.3611], ["Pd", "2d", 0, 0.5, 0.5]], "relaxed_in": "r²SCAN", "starting_structure": "a calculated one from the Alexandria database"}, "values": {"unscreened_plasma_energy_of_free_electrons_eV": 5.17, "least_unscreened_plasma_energy_over_polarisations_eV": 5.01, "polarisation_of_plasmon_and_onset": "none, as they are those of the mean ε", "lowest_plasmon_eV": 10.86, "interband_onset_eV": null, "reflectance_percent": {"450 nm": 78, "550 nm": 79, "633 nm": 79, "650 nm": 79}, "permittivity_at_633_nm": {"ε1": -20, "ε2": 14}, "interband_ε2": {"0.5 eV": 131, "0.75 eV": 63, "1 eV": 38, "1.25 eV": 27, "1.5 eV": 21, "2 eV": 13, "3 eV": 5.0, "5 eV": 1.6}, "plasmonic_quality_−ε1/ε2_at_633_nm": 1.4, "colour_CIELAB": {"L*": 91, "a*": 0, "b*": 1, "C*": 1}, "sunlight_absorbed_by_an_opaque_piece_percent": 19, "daylight_through_a_10_nm_film_percent": 27, "width_of_hyperbolic_range_eV": 0.0, "absorption_of_a_small_sphere_in_water_um2_per_um3": {"400 to 700 nm": 13, "700 to 1350 nm": 2.6}, "mean_interband_ε2_from_800_to_2500_nm": 48}, "ground_state": {"method": "r²SCAN", "program": "dft", "energy_above_hull_meV_per_atom": 25, "magnetic_order": "none"}, "notes_on_the_results": {"notes": ["The free electrons' plasma energy is 5.17 eV (5.4 nearly perpendicular to the bc plane, 5.1 at 3° from c and 5.0 along b). With the transitions between bands, the lowest plasmon lies at 10.86 eV, where the mean ε₁ rises through zero and ε₂, with the free electrons' part, is 0.27.", "The mean ε₂ of the transitions between bands is already over 1 at 0.3 eV, the lowest energy that is looked at, so no onset is given. A clear window, in which it stays under 1 just above the plasmon, is looked for only where the plasmon lies under 5 eV.", "At 633 nm, depending on the polarisation, the reflectance runs from 78 to 81%, a contrast of 3 points.", "The absorption of a small sphere of it in water has no strong, clear peak between 0.5 and 5 eV, but rises to 331 μm² per μm³ by 5 eV. The sphere's plasmon needs ε₁ near −3.5 and a small ε₂."]}, "run_times": {"this_property": ["r²SCAN single point with independent-particle optics (13 atoms, 240 k-points, 94 empty bands, k·p interpolation between the k-points): 19 min on 16 vCPUs (AMD EPYC)."]}}